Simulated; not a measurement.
{"formula": "RbDy2Ag3Te5", "space_group": "Cmcm", "property": "electric field gradients and quadrupole couplings", "method": {"name": "r²SCAN+rVV10", "program": "our DFT code", "known_error": "In our tests on 74 crystals, 83 quadrupole couplings of various elements lay typically 10% from the measured ones, and within 25% four times in five, though small ones can be far off."}, "notes": ["The gradients are for atoms at rest. Vzz is the tensor's principal value of largest size. A coupling is the size of eQVzz/h, for the isotope's tabulated quadrupole moment Q (Stone, IAEA, INDC(NDS)-0833, 2021). A site's number counts its element's sites in the structure's order.", "Spin–orbit coupling is left out, which can move the gradients at and beside Te. In our tests it moved some heavy elements' by next to nothing, and Bi's in Bi₂Se₃ by over half.", "Any hyperfine field from the 4f moments of Dy is left out.", "The remaining notes are on the crystal's structure and ground state.", "Dy is calculated as trivalent, with its 4f electrons held in the core, so their moment and levels are left out. Its PAW file is pslibrary's, regenerated with an added f projector that was set by agreement with VASP.", "r²SCAN+rVV10 puts Cu's and Ag's filled d levels too high, so such a compound's gap is typically 0.6 to 1.1 eV too narrow, and can close.", "With spin–orbit coupling a gap in r²SCAN+rVV10 is usually too narrow, so it needn't be nearer the real one than the gap without.", "The ground state's values with spin–orbit coupling are our DFT code's without it, plus the changes that VASP finds in r²SCAN, since our DFT code can't add it with our PAW files that hold 4f electrons in the core."], "caution": "Some of these results are doubtful; see the notes after them.", "values": {"sites": {"Rb": {"Vzz_1e21_V_per_m2": 1.1, "asymmetry": 0.55, "Vzz_axis": "along a", "isotope": "87Rb", "quadrupole_coupling_size_MHz": 3.56, "highest_NQR_line_MHz": 1.87}, "Ag1": {"Vzz_1e21_V_per_m2": -6.12, "asymmetry": 0.58}, "Ag2": {"Vzz_1e21_V_per_m2": 1.2, "asymmetry": 0.02}, "Dy": {"Vzz_1e21_V_per_m2": null}, "Te1": {"Vzz_1e21_V_per_m2": -9.5, "asymmetry": 0.96}, "Te2": {"Vzz_1e21_V_per_m2": -17.6, "asymmetry": 0.56}, "Te3": {"Vzz_1e21_V_per_m2": 26.9, "asymmetry": 0.23}}}, "structure": {"cell": {"a": 4.519, "b": 15.975, "c": 18.305}, "sites": [["Rb", "4c", 0, 0.0563, 0.25], ["Ag", "4c", 0, 0.3351, 0.25], ["Ag", "8f", 0, 0.416, 0.5296], ["Dy", "8f", 0, 0.1912, 0.5949], ["Te", "4c", 0, 0.7364, 0.25], ["Te", "8f", 0, 0.1754, 0.0724], ["Te", "8f", 0, 0.4388, 0.1232]], "relaxed_in": "r²SCAN+rVV10", "starting_structure": "a measured one from the Crystallography Open Database"}, "ground_state": {"method": "r²SCAN+rVV10", "program": "our DFT code", "energy_above_hull_meV_per_atom": 0, "magnetic_order_without_4f_moments": "none"}, "notes_on_the_results": {"notes": ["In 10²¹ V/m², Vzz comes out as −5.48 (asymmetry 0.32) at Dy. That isn't given as a value, since the 4f electrons are frozen as a round shell, which leaves out their own gradient.", "Where the asymmetry is near 1, Vzz's sign and axis say little.", "The remaining notes are on the crystal's structure and ground state.", "The ground state's band edges weren't searched for again with spin–orbit coupling, so its gap with that may be too wide."]}, "run_times": {"this_property": ["Our DFT code, r²SCAN+rVV10 single point with electric field gradients (22 atoms, 54 k-points): 30 s on 16 vCPUs (AMD EPYC)."]}}